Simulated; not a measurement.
{"formula": "YbBPO5", "space_group": "P3_221", "property": "elastic stiffness", "method": {"name": "r²SCAN, from the stresses under strains of about 1% with the atoms relaxed, at 0 K", "program": "dft", "known_error": "In our tests of r²SCAN on semiconductors and insulators without moments, the bulk modulus was typically 6% from the measured one (167 crystals), and the shear modulus 4%, mostly too high (57)."}, "notes": ["The constants are the independent ones, in Voigt's notation, with x along a and y in the plane of a and b.", "The first three moduli are a polycrystal's, as Hill's means of Reuss's and Voigt's bounds, and they give the sound speeds and the Debye temperature. The hydrostatic bulk modulus is a single crystal's, in the limit of zero pressure. The minimum conductivity is Cahill's estimate of what vibrations alone would carry in the same solid fully disordered, at high temperature, and isn't the crystal's.", "An elastically stable crystal can still have unstable vibrations.", "The values leave out spin–orbit coupling.", "The remaining notes are on the crystal's structure and ground state.", "r²SCAN binds trivalent Yb too weakly, by about 0.6 eV for each Yb atom beyond its usual error, and divalent YbCl₂ by 0.4, in our tests against measurement.", "r²SCAN puts ytterbium's filled 4f states too high, so the real gap may be much wider than r²SCAN's.", "With spin–orbit coupling a gap in r²SCAN is usually too narrow, so it needn't be nearer the real one than the gap without."], "structure": {"cell": {"a": 6.678, "c": 6.721}, "sites": [["Yb", "3a", 0.3998, 0, "2/3"], ["B", "3a", 0.8986, 0, "2/3"], ["P", "3b", 0.4157, 0, "1/6"], ["O", "3b", 0.9522, 0, "1/6"], ["O", "6c", 0.1349, 0.5988, 0.6801], ["O", "6c", 0.1572, 0.3477, 0.9593]], "relaxed_in": "r²SCAN", "starting_structure": "a guess, made by putting other elements into another crystal's structure, and relaxing or resizing it with learned potentials"}, "values": {"bulk_modulus_GPa": 110, "shear_modulus_GPa": 58.6, "young_modulus_GPa": 149, "poisson_ratio": 0.27, "elastically_stable": true, "elastic_constants_GPa": {"C11": 199, "C12": 81.1, "C13": 46.4, "C33": 242, "C44": 45.5, "C14": 3.7}, "density_g_per_cm3": 5.66, "hydrostatic_bulk_modulus_GPa": 110, "bulk_modulus_bounds_GPa": [110, 110], "shear_modulus_bounds_GPa": [56.3, 60.9], "universal_anisotropy_index": 0.42, "bulk_over_shear_modulus": 1.87, "young_moduli_along_x_y_z_GPa": [162, 162, 227], "linear_compressibilities_along_x_y_z_per_TPa": [3.09, 3.09, 2.95], "longitudinal_sound_speed_km_per_s": 5.76, "transverse_sound_speed_km_per_s": 3.22, "mean_sound_speed_km_per_s": 3.58, "debye_temperature_K": 482, "minimum_lattice_thermal_conductivity_W_per_m_K": 1.4}, "ground_state": {"method": "r²SCAN", "program": "dft", "energy_above_hull_meV_per_atom": 71, "magnetic_order": "none"}, "run_times": {"this_property": ["r²SCAN relaxation in a fixed cell for the elastic constants, 5 runs (24 atoms, 180 k-points): from 15 s (2 steps) to 43 s (7 steps) on 16 vCPUs, summing to 2.9 min.", "r²SCAN single point for the elastic constants (24 atoms, 180 k-points): 48 s on 4 vCPUs (Intel Xeon).", "Together these used 49 vCPU-minutes."]}}